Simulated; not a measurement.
{"formula": "La8PdAg2", "space_group": "C2/m", "property": "optical response and colour of a metal", "method": {"name": "r²SCAN", "program": "dft", "known_error": "In our tests on 21 metals, its reflectance near 633 nm missed the measured one by 4 percentage points in the median, but by 19 to 28 in copper, TiN and AuAl₂, and in an earlier test by 38 in VN."}, "notes": ["The spectrum is that of independent particles, without local fields or spin–orbit coupling. The free electrons' damping isn't calculated, but taken as 0.1 eV. The transitions between bands are smeared by 0.1 eV, and their lifetimes, which would smooth peaks and dips, are left out.", "A reflectance is a flat surface's at normal incidence, and the colour is that of its mirror reflection in daylight. They and ε are means over polarisations. The film is free-standing and has that mean ε, and the sunlight is AM1.5G. The sphere is far smaller than the wavelength, and a value for a range is a mean over photon energy.", "r²SCAN misplaces the f levels of La, so the transitions from or to them are unreliable.", "The lowest plasmon is taken as the first energy at which ε₁ rises through zero with an ε₂ under 2, or under 5 if that zero is sharp. The strongest peak of energy loss can lie far higher. Over 8 eV ε₁ often grazes zero, so the plasmon can be many eV wide, and another zero could have counted. Its energy hasn't been tested against measurement."], "structure": {"cell": {"a": 19.197, "b": 5.398, "c": 7.061, "beta": 109.99}, "sites": [["La", "4i", 0.0896, 0, 0.46], ["La", "4i", 0.1679, 0, 0.0129], ["La", "4i", 0.2969, 0, 0.6666], ["La", "4i", 0.4798, 0, 0.2032], ["Pd", "2a", 0, 0, 0], ["Ag", "4i", 0.331, 0, 0.2661]], "relaxed_in": "r²SCAN", "starting_structure": "a calculated one from the Alexandria database"}, "values": {"unscreened_plasma_energy_of_free_electrons_eV": 2.32, "least_unscreened_plasma_energy_over_polarisations_eV": 2.09, "polarisation_of_plasmon_and_onset": "in the direction in which the crystal conducts best", "lowest_plasmon_eV": 11.0, "interband_onset_eV": null, "reflectance_percent": {"450 nm": 58, "550 nm": 67, "633 nm": 69, "650 nm": 68}, "permittivity_at_633_nm": {"ε1": -13, "ε2": 21}, "interband_ε2": {"0.5 eV": 96, "0.75 eV": 68, "1 eV": 50, "1.25 eV": 40, "1.5 eV": 33, "2 eV": 20, "3 eV": 8.7, "5 eV": 4.3}, "plasmonic_quality_−ε1/ε2_at_633_nm": 0.62, "colour_CIELAB": {"L*": 85, "a*": -2, "b*": 7, "C*": 7}, "sunlight_absorbed_by_an_opaque_piece_percent": 34, "daylight_through_a_10_nm_film_percent": 25, "width_of_hyperbolic_range_eV": 0.0, "absorption_of_a_small_sphere_in_water_um2_per_um3": {"400 to 700 nm": 20, "700 to 1350 nm": 3.8}, "mean_interband_ε2_from_800_to_2500_nm": 54}, "ground_state": {"method": "r²SCAN", "program": "dft", "energy_above_hull_meV_per_atom": 25, "magnetic_order": "none"}, "notes_on_the_results": {"notes": ["The free electrons' plasma energy is 2.32 eV (2.6 at 5° from c, 2.3 along b and 2.1 nearly perpendicular to the bc plane). The plasmon is given for light polarised in the direction in which the crystal conducts best. With the transitions between bands, the lowest plasmon lies at 11.00 eV, where that polarisation's ε₁ rises through zero and ε₂, with the free electrons' part, is 0.61.", "For light polarised in the direction in which the crystal conducts best, the ε₂ of the transitions between bands is already over 1 at 0.3 eV, the lowest energy that is looked at, so no onset is given. A clear window, in which it stays under 1 just above the plasmon, is looked for only where the plasmon lies under 5 eV.", "At 633 nm, depending on the polarisation, the reflectance runs from 66 to 71%, a contrast of 5 points.", "The absorption of a small sphere of it in water has no strong, clear peak between 0.5 and 5 eV, but rises to 118 μm² per μm³ by 5 eV. The sphere's plasmon needs ε₁ near −3.5 and a small ε₂.", "From 0.3 eV, the lowest energy that is looked at, to 0.81 eV, ε₁ is negative for one polarisation and positive for another. But to count as hyperbolic it has to be larger in size than ε₂ in both, and no such range is 0.05 eV wide. Within that stretch it comes nearest at 0.30 eV, where ε is −19 + 161i at 15° from c and 30 + 152i at 35° from a."]}, "run_times": {"this_property": ["r²SCAN single point with independent-particle optics (11 atoms, 200 k-points, 100-point k-mesh for the optics, 268 bands, k·p interpolation between the k-points): 2.2 min on 16 vCPUs (Intel Xeon)."]}}